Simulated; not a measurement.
{"formula": "CuCrSe2", "space_group": "R3m", "property": "surface energy and band edges", "of": {"face": "(1 1 -2 0)", "termination": "CuCrSe2, with CuCrSe2 at 1.86 Å beneath it as cut"}, "method": {"name": "r²SCAN on a slab, with HSE06 for the band edges that are marked so", "program": "dft", "known_error": "Magnets with a gap are untested, and on ten faces of other crystals ionisation energies were on average 0.8 eV too low in r²SCAN and 0.4 eV off in HSE06, and up to 1.7 and 1.1 too low."}, "notes": ["Those differ slightly, which adds to the error of any difference between the runs, and can by itself fail a check.", "The slab was started in the crystal's magnetic order, and no other was tried at the face.", "The band edges are the crystal's own, and leave out the face's states in the gap.", "The moments are sizes, for each element's outermost atoms, however deep those lie. Each is within a sphere whose radius is about 0.4 of its atom's shortest bond, so a change in that bond at the face changes the value by that alone.", "The cut breaks 9.8 Cr–Se (2.51 to 2.63 Å) and 4.9 Cu–Se (2.47 Å) bonds per nm², for the two new faces together.", "The slab's atoms weren't shaken in DFT, so any distortion that orders the orbitals at the face may have been missed. In our tests with a U on six faces whose ions have a choice of orbitals, shaking lowered two surface energies, by 12 and 23%.", "The slab is bare and stoichiometric. A learned potential (PET-OMat) chose its cut and starting positions, from which r²SCAN relaxed it, with its middle held. A reconstruction may have been missed.", "The remaining notes are on the crystal's structure and ground state.", "r²SCAN can choose the wrong magnetic order, or give one to a crystal that really has none."], "caution": "The crystal's structure or ground state is in some doubt; see the notes after the results.", "values": {"surface_energy_J_per_m2": 0.59, "ionisation_energy_eV": 5.09, "electron_affinity_eV": 4.72, "ionisation_energy_hse06_eV": 5.44, "electron_affinity_hse06_eV": 4.5, "gap_at_face_eV": 0.19, "empty_surface_states_below_conduction_bottom_eV": 0.19, "tensile_surface_stress_averaged_over_directions_N_per_m": 0.3, "outer_atoms_move_out_from_slab_middle_A": {"Cu": -0.67, "Cr": -0.34, "Se": 0.09}, "moment_within_spheres_of_topmost_atoms_μB": {"Cr": 3.04}, "their_moment_within_spheres_in_the_crystal_μB": {"Cr": 2.95}}, "structure": {"cell": {"a": 3.725, "c": 19.067}, "sites": [["Cu", "3a", 0, 0, 0], ["Cr", "3a", 0, 0, 0.1434], ["Se", "3a", 0, 0, 0.397], ["Se", "3a", 0, 0, 0.8783]], "relaxed_in": "r²SCAN", "starting_structure": "a measured one from the Crystallography Open Database", "slab": {"atoms": 72, "thickness_A": 16.8, "surface_cell": {"a": 6.45, "b": 12.89, "gamma": 99.6}}}, "ground_state": {"method": "r²SCAN", "program": "dft", "energy_above_hull_meV_per_atom": 37, "magnetic_order": "antiferromagnetic"}, "notes_on_the_results": {"notes": ["The remaining notes are on the crystal's structure and ground state.", "Learned potentials relaxed some other structures of this formula and put them higher, and DFT didn't calculate them, so one may still be lower.", "Without a U, the gap in r²SCAN of a compound with moments on an open d shell can be several times too narrow."]}, "run_times": {"this_property": ["The learned potential PET-OMat, first guess at the structure, which DFT may not use (8 atoms): 8 s on 4 vCPUs (Intel Xeon).", "The learned potential PET-OMat, screening and relaxations of candidate slabs, 3 runs (at most 96 atoms): from 38 s (1 face) to 4.1 min (12 faces) on 16 vCPUs, summing to 5.6 min.", "r²SCAN single point, 21 runs (spin-polarised): from 22 s (8 atoms, 208 k-points) to 6.1 min (48 atoms, 60 k-points, cell with vacuum) on 16 vCPUs (AMD EPYC), summing to 53 min.", "r²SCAN single point, 2 runs (8 atoms, spin-polarised): 58 s (264 k-points) and 61 s (285 k-points) on 4 vCPUs (AMD EPYC).", "r²SCAN relaxation in a fixed cell, 11 runs (spin-polarised, cell with vacuum): from 48 s (32 atoms, 12 k-points, 4 steps) to 6.3 min (48 atoms, 30 k-points, 8 steps) on 16 vCPUs (AMD EPYC), summing to 27 min.", "HSE06 single point with band energies (8 atoms, 64 k-points, bands at 4 k-points, spin-polarised): 52 s on 16 vCPUs (AMD EPYC).", "PBEsol+U single point, 6 runs (8 atoms, 16 k-points, spin-polarised): 3 to 10 s each on 4 vCPUs, summing to 45 s.", "PBEsol+U search for the lowest filling of the orbitals (8 atoms, 16 k-points, spin-polarised, light settings): 11 s on 4 vCPUs (Intel Xeon 6975P-C).", "HSE06 single point with band energies (8 atoms, 64 k-points, bands at 4 k-points, spin-polarised): 2.2 min on 16 vCPUs (AMD EPYC).", "r²SCAN single point with band energies, 2 runs (8 atoms, bands at 1 k-point, spin-polarised): 10 s (64 k-points) and 15 s (128 k-points) on 4 vCPUs (AMD EPYC).", "r²SCAN single point with band energies, 2 runs (spin-polarised, cell with vacuum): 7.5 min (72 atoms, 15 k-points, bands at 17 k-points) and 8.5 min (48 atoms, 60 k-points, bands at 21 k-points) on 16 vCPUs (AMD EPYC).", "HSE06 single point, unfinished, 3 runs (32 atoms, 12 k-points, spin-polarised, cell with vacuum): 5.0 h each on 16 vCPUs (AMD EPYC), summing to 15 h.", "HSE06 single point (48 atoms, 6 k-points, spin-polarised, cell with vacuum): 82 min on 32 vCPUs (AMD EPYC).", "Together these used 312 vCPU-hours.", "These runs were for 4 cuts of its faces together."]}}